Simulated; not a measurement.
{"formula": "DyB2C2", "space_group": "P4/mbm", "property": "orbital make-up of the electronic states", "method": {"name": "r²SCAN, with Löwdin's projections of the states", "program": "our DFT code", "known_error": "In our tests on 61 crystals, our DFT code and VASP agreed within 0.05 eV on a centre and 1 point on a share nine times in ten, but another choice of orbitals often changes a share by 10 to 60% of itself, and typically moves a centre by 0.1 eV, or by 0.3 for an early metal's d and 0.7 for a metal's p."}, "notes": ["Our DFT code projects the states on free atoms' orbitals, made orthogonal by Löwdin's method, and our own script averages over energy, so counts and shares are approximate.", "A shell's centre is the mean energy of the middle 80% of its filled states, over all its element's atoms, and its marks are the means around their 10% and 90% points. Its count includes its share of the bonds, so a formally empty shell has one too.", "Energies are from the Fermi level, and states are counted down to −17 eV. A shell may have gaps between its marks, so its centre is a mean and needn't be a level. Weight in a distant band can pull a mark far out, and the centre too.", "Densities of states are of both spins, and are converged to about 5%, except beside narrow peaks and in dips. Those at the Fermi level are averaged over about 0.1 eV, so beside a steep edge they take in its tail.", "The rest of the states lies in shells that aren't named, such as most elements' outer s, or in no orbital, as between the atoms. Most metals' empty p shells aren't projected on, so their neighbours' counts and shares take in part of that weight.", "The d shell of Dy is wide enough to take in part of the neighbours' states, so its weight in the filled states and at the Fermi level can be too high.", "The remaining notes are on the crystal's structure and ground state.", "Dy is calculated as trivalent, with its 4f electrons held in the core, so their moment and levels are left out. Its PAW file is pslibrary's, regenerated with an added f projector that was set by agreement with VASP."], "values": {"filled_shells": {"Dy 5d": {"electrons_per_atom": 1.8, "centre_eV": -4.77, "lower_mark_eV": null, "upper_mark_eV": -0.5}, "B 2p": {"electrons_per_atom": 2.3, "centre_eV": null, "lower_mark_eV": null, "upper_mark_eV": -2.5}, "C 2p": {"electrons_per_atom": 3.4, "centre_eV": -5.59, "lower_mark_eV": -10.3, "upper_mark_eV": -2.6}}, "states_at_the_fermi_level_per_eV_per_atom": 0.17, "mean_states_per_eV_per_atom_in_ranges_from_the_fermi_level": {"−1.5 to 0 eV": 0.099, "−0.3 to 0 eV": 0.15, "0 to 0.3 eV": 0.18, "0 to 1.5 eV": 0.16}, "shares_at_the_fermi_level_percent": {"Dy 5d": 57, "B 2p": 22, "C 2p": 15, "the rest": 6}, "states_at_the_fermi_level_per_eV_per_atom_of_its_element": {"Dy 5d": 0.5, "B 2p": 0.094, "C 2p": 0.064}}, "structure": {"cell": {"a": 5.331, "c": 3.563}, "sites": [["Dy", "2a", 0, 0, 0], ["B", "4h", 0.1364, 0.6364, 0.5], ["C", "4h", 0.3378, 0.8378, 0.5]], "relaxed_in": "r²SCAN", "starting_structure": "a measured one from the Crystallography Open Database"}, "ground_state": {"method": "r²SCAN", "program": "our DFT code", "energy_above_hull_meV_per_atom": 0, "magnetic_order_without_4f_moments": "none"}, "notes_on_the_results": {"notes": ["Part of B 2p lies far down, among the s bands, which pull its lower mark down to −14.3 eV, and can pull its centre too, which comes out at −7.27 eV, so neither is given as a value.", "Part of Dy 5d lies far down, among the s bands, which pull its lower mark down to −13.2 eV, so that isn't given as a value.", "Within 1.5 eV of the Fermi level the density of states, per eV and atom and averaged over about 0.1 eV, is highest (0.19) at +0.70 eV. Within 1.5 eV of the Fermi level it is lowest (0.055) at −1.35 eV."]}, "run_times": {"this_property": ["Our DFT code, r²SCAN single point with density of states (10 atoms, 490 k-points, 3,042-point k-mesh for the density of states): 8 s on 16 vCPUs (AMD EPYC)."]}}